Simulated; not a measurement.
{"formula": "Ca2NiZn2", "space_group": "C2/m", "property": "electric field gradients and quadrupole couplings", "method": {"name": "r²SCAN", "program": "our DFT code", "known_error": "In our tests on 74 crystals, 83 quadrupole couplings of various elements lay typically 10% from the measured ones, and within 25% four times in five, though small ones can be far off."}, "notes": ["The gradients are for atoms at rest. Vzz is the tensor's principal value of largest size. A coupling is the size of eQVzz/h, for the isotope's tabulated quadrupole moment Q (Stone, IAEA, INDC(NDS)-0833, 2021). A site's number counts its element's sites in the structure's order.", "The gradient at Ni is less sure than the known error says. In our repeats of gradients over 0.3 × 10²¹ V/m² that passed our other checks, our DFT code's and VASP's sizes differed by over a quarter at 17 of 48 sites of Ni and 12 of 44 of Ir, against 4% of all others."], "caution": "Some of these results are doubtful; see the notes after them.", "values": {"sites": {"Ca1": {"Vzz_1e21_V_per_m2": 2.1, "asymmetry": 0.6, "isotope": "43Ca", "quadrupole_coupling_size_MHz": 2.07, "highest_NQR_line_MHz": 0.427}, "Ca2": {"Vzz_1e21_V_per_m2": 1.43, "asymmetry": 0.07, "isotope": "43Ca", "quadrupole_coupling_size_MHz": 1.41, "highest_NQR_line_MHz": 0.302}, "Ni": {"Vzz_1e21_V_per_m2": -1.15, "asymmetry": 0.12, "isotope": "61Ni", "quadrupole_coupling_size_MHz": 4.49, "highest_NQR_line_MHz": 2.25}, "Zn1": {"Vzz_1e21_V_per_m2": 3.61, "asymmetry": 0.22, "Vzz_axis": "at 70° to its shortest bond (to Ni)", "isotope": "67Zn", "quadrupole_coupling_size_MHz": 10.7, "highest_NQR_line_MHz": 3.17}, "Zn2": {"Vzz_1e21_V_per_m2": -7.03, "asymmetry": 0.43, "Vzz_axis": "at 14° to its shortest bond (to Ni)", "isotope": "67Zn", "quadrupole_coupling_size_MHz": 20.7, "highest_NQR_line_MHz": 6.02}}}, "structure": {"cell": {"a": 10.733, "b": 4.097, "c": 10.767, "beta": 113.84}, "sites": [["Ca", "4i", 0.005, 0, 0.1628], ["Ca", "4i", 0.1984, 0, 0.6225], ["Ni", "4i", 0.3002, 0, 0.1706], ["Zn", "4i", 0.3082, 0, 0.9443], ["Zn", "4i", 0.4949, 0, 0.6177]], "relaxed_in": "r²SCAN", "starting_structure": "a calculated one from the Alexandria database"}, "ground_state": {"method": "r²SCAN", "program": "our DFT code", "energy_above_hull_meV_per_atom": 11, "magnetic_order": "none"}, "notes_on_the_results": {"notes": ["At Ca1, Ca2 and Ni, a coarser mesh of k-points may change the gradient by up to a quarter, or by 0.04 × 10²¹ V/m² where it is small."]}, "run_times": {"this_property": ["Our DFT code, r²SCAN single point with electric field gradients, 2 runs (10 atoms): 27 s (960 k-points) and 47 s (1,920 k-points) on 16 vCPUs (AMD EPYC)."]}}